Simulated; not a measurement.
{"series": "Ions by the loss of NMe2 from SiHₙ(NMe2), in the gas", "what_changes": "the number of H ligands, n", "about": "These values are gathered from the members' own records, and the series may have further members that aren't given here. A pair of members is compared in the methods that have both. The methods disagree on it if two put it in opposite orders, each by more than any stated margin, and it's otherwise too close to tell if one is within that margin. Signs are counted likewise. A percentage is null where the mean size is within the margin. Agreement between methods doesn't show that they're right.", "quantities": [{"quantity": "the threshold at 0 K of dissociative attachment, with the electron on what is lost, in eV", "methods_and_checks": ["A threshold is the least energy that an electron has to bring for the parts at rest, with no barrier or resonance calculated, and a negative one means that the step gives out energy. Single points in PySCF, in a triple-zeta basis with diffuse functions (quadruple zeta for CCSD(T)), on ωB97X-D3(BJ) structures, with a shared spin–orbit shift and, unless the value is vertical, zero-point energy. A member may never have been made. Each ion has the lowest form that any start reached. Other isomers weren't searched for, and may lie lower. Thresholds of attachment aren't checked against measurements."], "members": [{"member": "e⁻ + Si(NMe2) → Si + NMe2⁻", "ωB97M-V": 3.47, "PBE0-D3(BJ)": 3.46, "r²SCAN-D4": 3.4, "B2GP-PLYP-D3(BJ)": 3.47, "CCSD(T)": 3.43}, {"member": "e⁻ + SiH(NMe2) → SiH + NMe2⁻", "ωB97M-V": 3.63, "PBE0-D3(BJ)": 3.54, "r²SCAN-D4": 3.46, "B2GP-PLYP-D3(BJ)": 3.61, "CCSD(T)": 3.6}, {"member": "e⁻ + SiH2(NMe2) → SiH2 + NMe2⁻", "ωB97M-V": 2.39, "PBE0-D3(BJ)": 2.67, "r²SCAN-D4": 2.7, "B2GP-PLYP-D3(BJ)": 2.6, "CCSD(T)": 2.46}, {"member": "e⁻ + SiH3(NMe2) → SiH3 + NMe2⁻", "ωB97M-V": 3.37, "PBE0-D3(BJ)": 3.2, "r²SCAN-D4": 3.04, "B2GP-PLYP-D3(BJ)": 3.33, "CCSD(T)": 3.32}], "agreement": {"margin": 0.05, "all methods": {"on_each_member's_sign": {"agree": 4, "disagree": 0}, "on_each_pair's_order": {"agree": 6, "disagree": 0}}, "PBE0-D3(BJ) against ωB97M-V": {"on_each_member's_sign": {"agree": 4, "disagree": 0}, "on_each_pair's_order": {"agree": 6, "disagree": 0}, "mean_difference": 0.0025, "mean_absolute_difference_as_percent_of_the_mean_size": 4.3, "mean_absolute_difference_in_changes_between_members_as_percent_of_their_mean_size": 37.4}, "r²SCAN-D4 against ωB97M-V": {"on_each_member's_sign": {"agree": 4, "disagree": 0}, "on_each_pair's_order": {"agree": 6, "disagree": 0}, "mean_difference": -0.065, "mean_absolute_difference_as_percent_of_the_mean_size": 6.8, "mean_absolute_difference_in_changes_between_members_as_percent_of_their_mean_size": 52.9}, "B2GP-PLYP-D3(BJ) against ωB97M-V": {"on_each_member's_sign": {"agree": 4, "disagree": 0}, "on_each_pair's_order": {"agree": 6, "disagree": 0}, "mean_difference": 0.0375, "mean_absolute_difference_as_percent_of_the_mean_size": 2.1, "mean_absolute_difference_in_changes_between_members_as_percent_of_their_mean_size": 20.2}, "CCSD(T) against ωB97M-V": {"on_each_member's_sign": {"agree": 4, "disagree": 0}, "on_each_pair's_order": {"agree": 6, "disagree": 0}, "mean_difference": -0.0125, "mean_absolute_difference_as_percent_of_the_mean_size": 1.5, "mean_absolute_difference_in_changes_between_members_as_percent_of_their_mean_size": 9.7}}}, {"quantity": "the threshold at 0 K of dissociative ionisation, in eV", "methods_and_checks": ["A threshold is the least energy that an electron has to bring for the parts at rest, with no barrier or resonance calculated, and a negative one means that the step gives out energy. Single points in PySCF, in a triple-zeta basis with diffuse functions (quadruple zeta for CCSD(T)), on ωB97X-D3(BJ) structures, with a shared spin–orbit shift and, unless the value is vertical, zero-point energy. A member may never have been made. Each ion has the lowest form that any start reached. Other isomers weren't searched for, and may lie lower. The check that follows covers only the members that are marked as within it. On 16 measured thresholds of dissociative ionisation (of halomethanes, three hydrides and three carbonyls), ωB97M-V is off by a mean of 0.25 eV (2.1%), which passes the limit of 3% that was set beforehand, as do its trends."], "members": [{"member": "e⁻ + Si(NMe2) → Si⁺ + NMe2 + 2 e⁻", "ωB97M-V": 11.83, "PBE0-D3(BJ)": 12.06, "r²SCAN-D4": 12.09, "B2GP-PLYP-D3(BJ)": 11.94, "CCSD(T)": 12.06}, {"member": "e⁻ + SiH(NMe2) → SiH⁺ + NMe2 + 2 e⁻", "ωB97M-V": 11.83, "PBE0-D3(BJ)": 12.02, "r²SCAN-D4": 12.06, "B2GP-PLYP-D3(BJ)": 11.94, "CCSD(T)": 12.03}, {"member": "e⁻ + SiH2(NMe2) → SiH2⁺ + NMe2 + 2 e⁻", "ωB97M-V": 11.91, "PBE0-D3(BJ)": 12.0, "r²SCAN-D4": 11.97, "B2GP-PLYP-D3(BJ)": 11.96, "CCSD(T)": 12.08}, {"member": "e⁻ + SiH3(NMe2) → SiH3⁺ + NMe2 + 2 e⁻", "ωB97M-V": 11.81, "PBE0-D3(BJ)": 11.82, "r²SCAN-D4": 11.78, "B2GP-PLYP-D3(BJ)": 11.81, "CCSD(T)": 11.92}], "agreement": {"margin": 0.05, "all methods": {"on_each_member's_sign": {"agree": 4, "disagree": 0}, "on_each_pair's_order": {"agree": 1, "disagree": 2, "too_close_to_tell": 3}}, "PBE0-D3(BJ) against ωB97M-V": {"on_each_member's_sign": {"agree": 4, "disagree": 0}, "on_each_pair's_order": {"agree": 1, "disagree": 1, "too_close_to_tell": 4}, "mean_difference": 0.13, "mean_absolute_difference_as_percent_of_the_mean_size": 1.1, "mean_absolute_difference_in_changes_between_members_as_percent_of_their_mean_size": null}, "r²SCAN-D4 against ωB97M-V": {"on_each_member's_sign": {"agree": 4, "disagree": 0}, "on_each_pair's_order": {"agree": 1, "disagree": 2, "too_close_to_tell": 3}, "mean_difference": 0.13, "mean_absolute_difference_as_percent_of_the_mean_size": 1.2, "mean_absolute_difference_in_changes_between_members_as_percent_of_their_mean_size": null}, "B2GP-PLYP-D3(BJ) against ωB97M-V": {"on_each_member's_sign": {"agree": 4, "disagree": 0}, "on_each_pair's_order": {"agree": 1, "disagree": 0, "too_close_to_tell": 5}, "mean_difference": 0.0675, "mean_absolute_difference_as_percent_of_the_mean_size": 0.6, "mean_absolute_difference_in_changes_between_members_as_percent_of_their_mean_size": null}, "CCSD(T) against ωB97M-V": {"on_each_member's_sign": {"agree": 4, "disagree": 0}, "on_each_pair's_order": {"agree": 1, "disagree": 0, "too_close_to_tell": 5}, "mean_difference": 0.177, "mean_absolute_difference_as_percent_of_the_mean_size": 1.5, "mean_absolute_difference_in_changes_between_members_as_percent_of_their_mean_size": null}}}, {"quantity": "the threshold at 0 K of dissociative attachment, with the electron on what remains, in eV", "methods_and_checks": ["A threshold is the least energy that an electron has to bring for the parts at rest, with no barrier or resonance calculated, and a negative one means that the step gives out energy. Single points in PySCF, in a triple-zeta basis with diffuse functions (quadruple zeta for CCSD(T)), on ωB97X-D3(BJ) structures, with a shared spin–orbit shift and, unless the value is vertical, zero-point energy. A member may never have been made. Each ion has the lowest form that any start reached. Other isomers weren't searched for, and may lie lower. Thresholds of attachment aren't checked against measurements."], "members": [{"member": "e⁻ + Si(NMe2) → Si⁻ + NMe2", "ωB97M-V": 2.66, "PBE0-D3(BJ)": 2.42, "r²SCAN-D4": 2.27, "B2GP-PLYP-D3(BJ)": 2.68, "CCSD(T)": 2.54}, {"member": "e⁻ + SiH(NMe2) → SiH⁻ + NMe2", "ωB97M-V": 2.97, "PBE0-D3(BJ)": 2.59, "r²SCAN-D4": 2.4, "B2GP-PLYP-D3(BJ)": 2.93, "CCSD(T)": 2.87}, {"member": "e⁻ + SiH2(NMe2) → SiH2⁻ + NMe2", "ωB97M-V": 1.88, "PBE0-D3(BJ)": 1.83, "r²SCAN-D4": 1.72, "B2GP-PLYP-D3(BJ)": 2.03, "CCSD(T)": 1.91}, {"member": "e⁻ + SiH3(NMe2) → SiH3⁻ + NMe2", "ωB97M-V": 2.39, "PBE0-D3(BJ)": 2.28, "r²SCAN-D4": 2.17, "B2GP-PLYP-D3(BJ)": 2.55, "CCSD(T)": 2.46}], "agreement": {"margin": 0.05, "all methods": {"on_each_member's_sign": {"agree": 4, "disagree": 0}, "on_each_pair's_order": {"agree": 6, "disagree": 0}}, "PBE0-D3(BJ) against ωB97M-V": {"on_each_member's_sign": {"agree": 4, "disagree": 0}, "on_each_pair's_order": {"agree": 6, "disagree": 0}, "mean_difference": -0.195, "mean_absolute_difference_as_percent_of_the_mean_size": 7.9, "mean_absolute_difference_in_changes_between_members_as_percent_of_their_mean_size": 31.6}, "r²SCAN-D4 against ωB97M-V": {"on_each_member's_sign": {"agree": 4, "disagree": 0}, "on_each_pair's_order": {"agree": 6, "disagree": 0}, "mean_difference": -0.335, "mean_absolute_difference_as_percent_of_the_mean_size": 13.5, "mean_absolute_difference_in_changes_between_members_as_percent_of_their_mean_size": 39.5}, "B2GP-PLYP-D3(BJ) against ωB97M-V": {"on_each_member's_sign": {"agree": 4, "disagree": 0}, "on_each_pair's_order": {"agree": 6, "disagree": 0}, "mean_difference": 0.0725, "mean_absolute_difference_as_percent_of_the_mean_size": 3.7, "mean_absolute_difference_in_changes_between_members_as_percent_of_their_mean_size": 20.6}, "CCSD(T) against ωB97M-V": {"on_each_member's_sign": {"agree": 4, "disagree": 0}, "on_each_pair's_order": {"agree": 6, "disagree": 0}, "mean_difference": -0.03, "mean_absolute_difference_as_percent_of_the_mean_size": 3.2, "mean_absolute_difference_in_changes_between_members_as_percent_of_their_mean_size": 19.8}}}]}